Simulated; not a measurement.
{"material": "Al₃Sc(111) on SrF₂(111) (fluorite structure)", "family": "metal films on oxides and halides", "design": {"metal": "Al3Sc(111)", "substrate": "SrF2(111)"}, "interface": "Al₃Sc(111) on SrF₂(111) (fluorite structure)", "metal_structure": "L1₂", "model": "A clean film on a clean face, at 0 K. It is strained to a common cell with at least six of its atoms to a layer, and never to a smaller one or a multiple of that, even where the two lattices match, so it usually meets the face at many different sites. The work of adhesion is the work to part them, or twice the metal's surface energy if that is less. The contact angle follows from it by the Young–Dupré equation.", "method": "r²SCAN+rVV10 with PAW at 450 eV, in the DFT code. The learned potential PET-MAD searched for the face's reconstruction and the film's placing, and DFT relaxed the lowest that it found, with the ceramic's lower half held and the film's outer layers rigid. There is no dipole correction. Each material's crystal and surface energy, and an insulator's band edges, were calculated once beforehand, and aren't among this design's timed runs.", "check_against_measurements": {"summary": "The work of adhesion was compared with published wetting, mostly read at second hand (Harding 1970, Ogino 1973, Li 1992, Gladkikh 2015, and others). Nearly all is of liquid drops, whose works were divided by 0.78, the median ratio of the liquids' measured tensions to the calculated surface energies. On 46 pairs, changes were 0.73 J/m² off, against 0.84 for predicting none, but changes of substrate alone were no better than predicting none, and Fe, Co and Ni on silica came out about 1 J/m² too low. So the least change is supported only for a change of metal. A single contact angle, fitted to all pairs, does better, at 0.60. Pairs that reacted in the laboratory were left out, though some are allowed here, such as Ti on MgO. The angle was not scored, and the height and the barrier are unchecked. Three pairs that were found later, on Y₂O₃ and BaTiO₃, were missed by 0.4 to 0.6 J/m², and leave those figures nearly as they are. Only 16 of the listed crystals were compared, so the rest are unchecked, as are films of Sb, Bi and compounds.", "properties": {"work of adhesion": {"bar": "missed, with an error in a change of 0.73 J/m² where at most 0.45 was allowed, and 73% of signs right where 80% were needed", "least_change_taken_as_resolved": "0.8 J/m²"}}, "failed": {"a work of adhesion's change between two substrates": "an error in a change of 0.68 J/m², against a bar of 0.45 and 0.60 for predicting no change"}}, "warnings": ["To fit the cell, the film is strained by over 7% in one direction, far more than a thick film would hold. The work to part is that strained film's, while the metal's surface energy, which sets the contact angle and caps the work of adhesion, is the unstrained one.", "The film is perfectly ordered, and none of its elements is let gather at a face. Its contact angle is only formal."], "work_of_adhesion_J_per_m2": 0.49, "work_to_part_J_per_m2": 0.49, "work_to_part_before_sides_relax_J_per_m2": 0.97, "work_to_part_by_PET_MAD_J_per_m2": 0.38, "given_back_as_sides_relax_J_per_m2": {"film": 0.14, "ceramic": 0.34}, "contact_angle_degrees": 133, "metal_surface_energy_J_per_m2": 1.5, "ceramic_surface_energy_mean_of_both_faces_J_per_m2": 0.53, "first_layer_above_highest_ceramic_atom_angstrom": 2.05, "first_layer_to_nearest_ceramic_atom": {"Al–F": {"least_angstrom": 1.94, "mean_angstrom": 3.1, "film_atoms": 15, "film_atoms_near_the_least": 3, "near_means_within_angstrom": 0.35}, "Al–Sr": {"least_angstrom": 3.37, "mean_angstrom": 3.7, "film_atoms": 15, "film_atoms_near_the_least": 9, "near_means_within_angstrom": 0.35}, "Sc–F": {"least_angstrom": 2.05, "mean_angstrom": 2.42, "film_atoms": 5, "film_atoms_near_the_least": 4, "near_means_within_angstrom": 0.35}, "Sc–Sr": {"least_angstrom": 3.57, "mean_angstrom": 3.75, "film_atoms": 5, "film_atoms_near_the_least": 5, "near_means_within_angstrom": 0.35}}, "in_the_top_angstrom_of_a_cell_of_the_bare_face": "1 F and 1 Sr", "area_angstrom2": 143.8, "film_principal_strains": [0.0839, -0.0793], "angle_as_laid_between_film_shortest_in_plane_bond_and_face_shortest_repeat_degrees": 6.6, "k_mesh": [3, 2, 1], "electron_barrier_with_HSE06_edges_eV": 2.35, "ceramic_HSE06_gap_on_its_mesh_eV": 9.11, "barrier_range_over_the_middle_atoms_eV": 0.56, "barrier_definition": "The bulk's HSE06 conduction edge, lined up on the electrostatic potential at the slab's middle atoms, less the slab's r²SCAN+rVV10 Fermi level. The range is the span of those atoms' line-ups. That span is between single sites of a thin, relaxed slab, and isn't the mean's error. In 173 test designs the innermost atoms alone moved the mean by at most about 0.25 eV.", "bulk_HSE06_and_r2SCAN_edges_seconds_on_16_CPUs": 8, "crystals": ["Al₃Sc is indexed in Pm-3m, with a = 4.079 Å, as DFT relaxed it. It started from the Materials Project's entry mp-2121, which PET-MAD relaxed first."], "structure_relaxed_by_PET_MAD": {"cell_angstrom": [[8.151, 7.059, 0.0], [-12.226, 7.059, 0.0], [0.0, 0.0, 29.076]], "elements": ["F", "F", "F", "F", "F", "F", "F", "F", "F", "F", "Sr", "Sr", "Sr", "Sr", "Sr", "Sr", "Sr", "Sr", "Sr", "Sr", "F", "F", "F", "F", "F", "F", "F", "F", "F", "F", "F", "F", "F", "F", "F", "F", "F", "F", "F", "F", "Sr", "Sr", "Sr", "Sr", "Sr", "Sr", "Sr", "Sr", "Sr", "Sr", "F", "F", "F", "F", "F", "F", "F", "F", "F", "F", "F", "F", "F", "F", "F", "F", "F", "F", "F", "F", "Sr", "Sr", "Sr", "Sr", "Sr", "Sr", "Sr", "Sr", "Sr", "Sr", "F", "F", "F", "F", "F", "F", "F", "F", "F", "F", "Al", "Al", "Al", "Al", "Al", "Al", "Al", "Al", "Al", "Al", "Al", "Al", "Al", "Al", "Al", "Sc", "Sc", "Sc", "Sc", "Sc", "Al", "Al", "Al", "Al", "Al", "Al", "Al", "Al", "Al", "Al", "Al", "Al", "Al", "Al", "Al", "Sc", "Sc", "Sc", "Sc", "Sc", "Al", "Al", "Al", "Al", "Al", "Al", "Al", "Al", "Al", "Al", "Al", "Al", "Al", "Al", "Al", "Sc", "Sc", "Sc", "Sc", "Sc", "Al", "Al", "Al", "Al", "Al", "Al", "Al", "Al", "Al", "Al", "Al", "Al", "Al", "Al", "Al", "Sc", "Sc", "Sc", "Sc", "Sc"], "positions_angstrom": [[-4.069, 9.411, 5.5], [-10.182, 5.882, 5.5], [-2.031, 5.882, 5.5], [0.007, 9.411, 5.5], [-6.106, 5.882, 5.5], [2.044, 5.882, 5.5], [-4.069, 2.352, 5.5], [-8.144, 9.411, 5.5], [6.12, 5.882, 5.5], [0.007, 2.352, 5.5], [-6.109, 8.235, 6.324], [-4.071, 11.764, 6.324], [-4.071, 4.706, 6.324], [-2.033, 8.235, 6.324], [-8.146, 4.706, 6.324], [0.004, 4.706, 6.324], [2.042, 8.235, 6.324], [-10.184, 8.235, 6.324], [4.08, 4.706, 6.324], [-2.033, 1.176, 6.324], [-8.145, 7.059, 7.172], [-6.108, 10.589, 7.172], [-6.108, 3.53, 7.172], [-4.07, 7.059, 7.172], [-2.032, 10.589, 7.172], [-2.032, 3.53, 7.172], [0.005, 7.059, 7.172], [-12.22, 7.059, 7.172], [2.043, 3.53, 7.172], [4.081, 7.059, 7.172], [-6.111, 8.234, 8.812], [-4.074, 11.764, 8.812], [-4.074, 4.705, 8.812], [-2.036, 8.234, 8.812], [-8.149, 4.705, 8.812], [0.002, 4.705, 8.812], [2.039, 8.234, 8.812], [-10.187, 8.234, 8.812], [4.077, 4.705, 8.812], [-2.036, 1.176, 8.812], [-8.151, 7.059, 9.662], [-6.113, 10.588, 9.662], [-6.113, 3.529, 9.662], [-4.075, 7.059, 9.662], [-2.038, 10.588, 9.662], [-2.038, 3.529, 9.662], [0.0, 7.059, 9.662], [0.0, 0.0, 9.662], [2.038, 3.529, 9.662], [4.075, 7.059, 9.662], [-4.05, 9.405, 10.582], [-10.175, 5.829, 10.519], [-1.964, 5.908, 10.602], [0.024, 9.379, 10.69], [-6.153, 5.869, 10.562], [1.967, 5.901, 10.682], [-4.084, 2.33, 10.566], [-8.188, 9.448, 10.606], [6.1, 5.914, 10.527], [0.034, 2.362, 10.513], [-8.228, 7.098, 12.195], [-6.074, 10.639, 12.162], [2.061, 10.637, 12.306], [-4.077, 6.915, 12.132], [-2.022, 10.485, 12.36], [-2.037, 3.584, 12.157], [-0.053, 7.082, 12.636], [-4.001, 14.041, 12.131], [2.049, 3.64, 12.455], [4.003, 6.96, 12.289], [-4.142, 9.386, 13.049], [-2.027, 12.903, 12.936], [-2.097, 5.805, 13.081], [0.085, 9.549, 13.21], [-6.164, 5.937, 13.05], [2.045, 5.986, 13.202], [4.138, 9.396, 13.006], [-8.114, 9.419, 13.084], [6.167, 5.919, 12.971], [0.004, 2.238, 12.9], [-6.126, 8.242, 13.609], [-4.016, 11.874, 14.049], [-4.078, 4.632, 14.178], [-2.998, 7.653, 14.343], [-0.108, 12.011, 14.049], [-0.521, 3.878, 14.503], [2.166, 8.424, 14.081], [-10.31, 8.111, 14.035], [4.819, 4.454, 14.344], [6.136, 8.229, 13.456], [-7.025, 16.314, 16.567], [-1.381, 17.676, 16.556], [-10.122, 20.613, 16.586], [-4.487, 22.035, 16.551], [-7.79, 26.245, 16.015], [2.938, 21.397, 16.414], [-11.81, 22.689, 16.51], [-8.366, 18.58, 16.11], [-2.742, 19.977, 16.542], [-6.052, 24.267, 16.517], [0.153, 20.871, 16.577], [-2.344, 15.124, 16.054], [-2.94, 25.096, 16.585], [-5.551, 19.559, 16.676], [-8.867, 23.711, 16.615], [-4.203, 17.213, 16.436], [1.443, 18.52, 16.371], [-7.335, 21.504, 16.386], [-1.719, 22.736, 16.301], [-13.0, 19.907, 16.451], [-4.048, 18.896, 18.829], [1.665, 20.298, 18.781], [-7.317, 23.146, 18.824], [-9.721, 17.442, 18.812], [-13.05, 21.671, 18.79], [-2.515, 16.681, 18.84], [-8.998, 25.23, 18.821], [-5.73, 21.012, 18.881], [-0.031, 22.37, 18.844], [-11.389, 19.551, 18.848], [-5.357, 15.94, 18.81], [0.314, 17.317, 18.8], [-8.551, 20.243, 18.832], [-2.872, 21.622, 18.818], [-6.134, 25.872, 18.824], [-1.184, 19.527, 18.897], [-3.637, 13.9, 18.82], [-4.427, 23.819, 18.875], [-6.883, 18.155, 18.849], [-10.176, 22.367, 18.893], [-3.745, 15.552, 21.221], [-10.265, 24.023, 21.221], [-7.005, 19.788, 21.221], [-1.3, 21.199, 21.221], [-4.56, 25.435, 21.221], [-5.375, 17.67, 21.221], [0.33, 19.082, 21.221], [-8.635, 21.905, 21.221], [-2.93, 23.317, 21.221], [-14.34, 20.494, 21.221], [-2.522, 18.376, 21.221], [3.183, 19.788, 21.221], [-5.782, 22.611, 21.221], [-8.228, 16.964, 21.221], [-11.488, 21.199, 21.221], [1.553, 21.905, 21.221], [-0.892, 16.258, 21.221], [-9.858, 19.082, 21.221], [-4.152, 20.494, 21.221], [-7.412, 24.729, 21.221], [-6.733, 16.494, 23.576], [-1.028, 17.905, 23.576], [-9.994, 20.729, 23.576], [-4.288, 22.141, 23.576], [-7.548, 26.376, 23.576], [3.047, 21.435, 23.576], [-11.624, 22.846, 23.576], [-8.363, 18.611, 23.576], [-2.658, 20.023, 23.576], [-5.918, 24.258, 23.576], [0.195, 20.729, 23.576], [-2.25, 15.082, 23.576], [-3.066, 24.964, 23.576], [-5.511, 19.317, 23.576], [-8.771, 23.552, 23.576], [-3.881, 17.2, 23.576], [1.825, 18.611, 23.576], [-7.141, 21.435, 23.576], [-1.435, 22.846, 23.576], [-12.846, 20.023, 23.576]]}, "structure_relaxed_by_DFT": {"cell_angstrom": [[8.151, 7.059, 0.0], [-12.226, 7.059, 0.0], [0.0, 0.0, 29.076]], "elements": ["F", "F", "F", "F", "F", "F", "F", "F", "F", "F", "Sr", "Sr", "Sr", "Sr", "Sr", "Sr", "Sr", "Sr", "Sr", "Sr", "F", "F", "F", "F", "F", "F", "F", "F", "F", "F", "F", "F", "F", "F", "F", "F", "F", "F", "F", "F", "Sr", "Sr", "Sr", "Sr", "Sr", "Sr", "Sr", "Sr", "Sr", "Sr", "F", "F", "F", "F", "F", "F", "F", "F", "F", "F", "F", "F", "F", "F", "F", "F", "F", "F", "F", "F", "Sr", "Sr", "Sr", "Sr", "Sr", "Sr", "Sr", "Sr", "Sr", "Sr", "F", "F", "F", "F", "F", "F", "F", "F", "F", "F", "Al", "Al", "Al", "Al", "Al", "Al", "Al", "Al", "Al", "Al", "Al", "Al", "Al", "Al", "Al", "Sc", "Sc", "Sc", "Sc", "Sc", "Al", "Al", "Al", "Al", "Al", "Al", "Al", "Al", "Al", "Al", "Al", "Al", "Al", "Al", "Al", "Sc", "Sc", "Sc", "Sc", "Sc", "Al", "Al", "Al", "Al", "Al", "Al", "Al", "Al", "Al", "Al", "Al", "Al", "Al", "Al", "Al", "Sc", "Sc", "Sc", "Sc", "Sc", "Al", "Al", "Al", "Al", "Al", "Al", "Al", "Al", "Al", "Al", "Al", "Al", "Al", "Al", "Al", "Sc", "Sc", "Sc", "Sc", "Sc"], "positions_angstrom": [[-4.069, 9.411, 5.5], [-10.182, 5.882, 5.5], [-2.031, 5.882, 5.5], [0.007, 9.411, 5.5], [-6.106, 5.882, 5.5], [2.044, 5.882, 5.5], [-4.069, 2.352, 5.5], [-8.144, 9.411, 5.5], [6.12, 5.882, 5.5], [0.007, 2.352, 5.5], [-6.109, 8.235, 6.324], [-4.071, 11.764, 6.324], [-4.071, 4.706, 6.324], [-2.033, 8.235, 6.324], [-8.146, 4.706, 6.324], [0.004, 4.706, 6.324], [2.042, 8.235, 6.324], [-10.184, 8.235, 6.324], [4.08, 4.706, 6.324], [-2.033, 1.176, 6.324], [-8.145, 7.059, 7.172], [-6.108, 10.589, 7.172], [-6.108, 3.53, 7.172], [-4.07, 7.059, 7.172], [-2.032, 10.589, 7.172], [-2.032, 3.53, 7.172], [0.005, 7.059, 7.172], [-12.22, 7.059, 7.172], [2.043, 3.53, 7.172], [4.081, 7.059, 7.172], [-6.111, 8.234, 8.812], [-4.074, 11.764, 8.812], [-4.074, 4.705, 8.812], [-2.036, 8.234, 8.812], [-8.149, 4.705, 8.812], [0.002, 4.705, 8.812], [2.039, 8.234, 8.812], [-10.187, 8.234, 8.812], [4.077, 4.705, 8.812], [-2.036, 1.176, 8.812], [-8.151, 7.059, 9.662], [-6.113, 10.588, 9.662], [-6.113, 3.529, 9.662], [-4.075, 7.059, 9.662], [-2.038, 10.588, 9.662], [-2.038, 3.529, 9.662], [0.0, 7.059, 9.662], [0.0, 0.0, 9.662], [2.038, 3.529, 9.662], [4.075, 7.059, 9.662], [-4.079, 9.409, 10.52], [-10.17, 5.831, 10.474], [-1.965, 5.898, 10.54], [0.024, 9.381, 10.585], [-6.137, 5.875, 10.497], [1.979, 5.897, 10.598], [-4.063, 2.316, 10.503], [-8.176, 9.455, 10.536], [6.106, 5.909, 10.481], [0.025, 2.358, 10.461], [-8.233, 7.145, 12.11], [-6.088, 10.664, 12.116], [2.14, 10.565, 12.15], [-4.014, 6.913, 12.06], [-2.051, 10.425, 12.225], [-2.058, 3.628, 12.109], [-0.021, 7.04, 12.445], [-3.951, 14.02, 12.085], [2.051, 3.649, 12.298], [3.961, 6.918, 12.234], [-4.143, 9.4, 13.017], [-1.966, 12.887, 12.927], [-2.055, 5.802, 13.102], [0.104, 9.502, 13.086], [-6.102, 5.926, 12.977], [2.038, 5.938, 13.193], [4.134, 9.388, 12.973], [-8.114, 9.428, 13.042], [6.183, 5.914, 12.944], [0.005, 2.25, 12.861], [-6.123, 8.237, 13.426], [-3.995, 11.853, 13.918], [-4.101, 4.635, 14.07], [-3.096, 7.63, 14.304], [0.046, 11.82, 13.421], [-0.422, 4.064, 14.311], [2.142, 8.432, 14.042], [-10.255, 8.201, 13.84], [4.715, 4.518, 14.276], [6.127, 8.223, 13.109], [-7.065, 16.373, 16.474], [-1.444, 17.724, 16.508], [-10.22, 20.635, 16.502], [-4.549, 22.079, 16.471], [-7.885, 26.25, 15.883], [2.925, 21.489, 16.258], [-11.88, 22.754, 16.45], [-8.461, 18.641, 15.988], [-2.777, 20.064, 16.484], [-5.988, 24.388, 16.372], [0.09, 20.957, 16.539], [-2.385, 15.239, 15.818], [-3.128, 25.172, 16.463], [-5.633, 19.633, 16.68], [-8.949, 23.78, 16.557], [-4.243, 17.338, 16.291], [1.368, 18.605, 16.292], [-7.395, 21.578, 16.333], [-1.751, 22.852, 16.222], [-13.143, 20.061, 16.627], [-4.112, 18.961, 18.781], [1.611, 20.384, 18.717], [-7.387, 23.215, 18.772], [-9.804, 17.533, 18.723], [-13.106, 21.778, 18.828], [-2.592, 16.747, 18.786], [-9.098, 25.286, 18.786], [-5.808, 21.076, 18.855], [-0.102, 22.448, 18.798], [-11.466, 19.604, 18.838], [-5.41, 15.993, 18.719], [0.252, 17.378, 18.767], [-8.642, 20.269, 18.773], [-2.948, 21.662, 18.762], [-6.26, 25.86, 18.816], [-1.239, 19.582, 18.848], [-3.688, 13.933, 18.777], [-4.496, 23.859, 18.833], [-6.958, 18.197, 18.804], [-10.238, 22.412, 18.826], [-3.829, 15.603, 21.176], [-10.35, 24.073, 21.176], [-7.089, 19.838, 21.176], [-1.384, 21.25, 21.176], [-4.644, 25.485, 21.176], [-5.459, 17.72, 21.176], [0.246, 19.132, 21.176], [-8.72, 21.956, 21.176], [-3.014, 23.367, 21.176], [-14.425, 20.544, 21.176], [-2.607, 18.426, 21.176], [3.099, 19.838, 21.176], [-5.867, 22.661, 21.176], [-8.312, 17.014, 21.176], [-11.572, 21.25, 21.176], [1.469, 21.956, 21.176], [-0.976, 16.309, 21.176], [-9.942, 19.132, 21.176], [-4.237, 20.544, 21.176], [-7.497, 24.779, 21.176], [-6.818, 16.544, 23.531], [-1.112, 17.956, 23.531], [-10.078, 20.779, 23.531], [-4.372, 22.191, 23.531], [-7.633, 26.426, 23.531], [2.963, 21.485, 23.531], [-11.708, 22.897, 23.531], [-8.448, 18.662, 23.531], [-2.742, 20.073, 23.531], [-6.003, 24.308, 23.531], [0.11, 20.779, 23.531], [-2.335, 15.132, 23.531], [-3.15, 25.014, 23.531], [-5.595, 19.367, 23.531], [-8.855, 23.602, 23.531], [-3.965, 17.25, 23.531], [1.74, 18.662, 23.531], [-7.225, 21.485, 23.531], [-1.52, 22.897, 23.531], [-12.931, 20.073, 23.531]]}, "notes_on_the_results": {"warnings": ["The ceramic's top, from which the height is taken, is at its highest F, and 0.51 Å above the bare face's. Of the atoms in its outer 1 Å, 6 of 10 F have risen by 0.12 to 0.54 Å, 3 of 10 Sr have risen by 0.11 to 0.21 Å, 3 of 10 F have sunk by 0.36 to 0.67 Å and 1 of 10 Sr has sunk by 0.12 Å. The rest have kept their heights within 0.1 Å."]}, "run_times": ["search of a film's placings with PET-MAD (170 atoms): 157 s on 16 vCPUs (AMD EPYC).", "r²SCAN+rVV10 relaxation of a slab, 5 runs (80 to 170 atoms): 64 to 1,584 s each on 16 vCPUs (AMD EPYC, Intel Xeon).", "r²SCAN+rVV10 levels of a slab (170 atoms): 137 s on 16 vCPUs (Intel Xeon)."]}